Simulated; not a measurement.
{"film": "amorphous In–Zn oxide (In:Zn = 1:5)", "defect": "one added H", "series": "Added H atoms in amorphous In–Zn oxide (In:Zn = 1:5), from site to site", "method": "Plane-wave PAW DFT in our DFT code, at the one k-point (¼, ¼, ¼) and at the film's own fixed lattice. r²SCAN found the structures, with the middle of a smooth cutoff at 330 eV in the searches and then at 540 eV. HSE06, DD-PBE0 and HISS are single points at those structures, at 510 eV. DD-PBE0 has 1/ε∞ = 0.253 of exact exchange, by the film's calculated ε∞, and HISS is a double range-separated hybrid. An even number of electrons was relaxed without spin, and then tested for a lower magnetic state in r²SCAN, but in the hybrids only at saddles with a narrow gap. \"HSE06, relaxed\" is no single point, but has each structure converged again in HSE06. At each charge DFT relaxed starting structures about the site, and for a full shell that stayed there a learned potential proposed more. The lowest form at the site was taken, which needn't be the lowest in the cell. Where hops were searched, it then settled, step by step, into any lower minimum that it reaches with its electrons kept, either over less than 0.2 eV or, if that minimum is no hop away, by a way no higher than its lowest hop. Values are for the settled form unless they say otherwise. H was searched throughout one sphere, of radius 3.5 Å about an O, so its forms lie at different places. At +1 it's a hydroxyl. At −1 it was searched as H⁻ on metal, and separately as a hydroxyl beside two electrons that metals trap within 4.2 Å of the H, and a level takes the lower of those in each method unless it says otherwise. That second search mostly began by drawing two metals together as the O between them made way. It had no learned potential, hops or settling, so how fast its form arises is unknown, and charge 0 wasn't started from it. A formation energy has the Fermi level at the conduction edge, counts O from ½O₂ and H from ½H₂ at rest, and has Kumagai and Oba's correction for a charge's images. A level (q/q′) is the Fermi level at which those charges tie. Levels are counted from the same method's conduction edge in the perfect cell, with its atoms at rest, so a negative one is in the gap and a positive one in the band. That edge is at Γ, from a 2×2×2 mesh. Electrons that spread over more than a quarter of the atoms are the band's, and give no value. Atoms' shares and charges, lengths and harmonic wavenumbers are r²SCAN's. A free energy adds the ideal gas and three modes for each atom that comes or goes, and no other change in the film's vibrations or edges. To see whether the glass itself had relaxed, each full shell's form was undone, with any missing O put back in the best of up to 25 holes. A form one hop away wasn't, and may include such a gain. It's the end of one of the lowest few hops, and others may end lower. In, Ga and Zn count as bonded to O within 2.65, 2.35 and 2.5 Å, and to H within 2.45, 2.2 and 2.25. A bond to O is broken or made if it passes that by 0.15 Å on both sides. Coordinates are in Å from the O, the vacant site, the H or the middle of two H.", "film's_making": "The film is modelled by 6 cubic, periodic and stoichiometric cells of 150 atoms, with no surface and no hydrogen of their own. A learned potential cooled each from a melt, at 30 K/ps from 1,900 to 700 K, at no pressure. Most compositions were cooled more slowly, but those like this one then tend to crystallise. 2 more of this film's cells were dropped for beginning to crystallise. r²SCAN relaxed the cells to zero pressure, though a cube keeps a shear stress of about 1 GPa, and aged them: it put a vacancy (neutral, and +2) or a proton at each O, or a hydride beside each metal atom, relaxed, undid that and relaxed again, and kept any form that was over 0.04 eV lower with no O–O or metal–metal bond. A wider search can still find lower ones. A sputtered or ALD film isn't made so, and its structure may differ.", "known_errors": "At 34 sites r²SCAN's search was repeated with twice the effort and another seed. Of their 60 forms, 49 kept their energy within 0.05 eV. Seven came out lower, by up to 0.4 eV (about 30% of r²SCAN's gap), and four higher, by up to 0.75. Forms in five compositions were relaxed again in cells eight times as large, in r²SCAN at the lower cutoff and with no new search. Some bare vacancies then gave their electrons to the band, and fell by 0.4 to 1.5 eV (30% of r²SCAN's gap or more), so the small cell can hold forms that a film wouldn't. They were all three neutral ones whose filled level lay within 0.3 eV of the conduction edge, three of 13 from there to 0.7, and seven of nine at +1 within 0.6, but none of 13 deeper forms. With electrons kept at the defect, 39 levels moved by 0.05 eV (root mean square; 4% of that gap), and 81 formation energies by 0.06, but 20 others, in which more than five atoms move over 0.5 Å, by 0.18 (15%). At the same structures, 16 r²SCAN levels differed in VASP by 0.04 eV, and 40 formation energies by 0.07 (root mean squares; 3 and 5% of the gap). From each method's conduction edge, 29 levels lay on average 0.57 eV higher in r²SCAN than in the RPA with G₀W₀'s edge, and 0.40 higher in HSE06 (19 and 14% of G₀W₀'s gap). DD-PBE0's and HISS's differed from the RPA's by 2 and 5% of it (root mean squares), though their gaps are 17% wider. Those tests were made before the hydroxyl was searched at −1. With about twice the starts its energy stayed within 0.05 eV at 17 of 24 sites, fell at six, by up to 0.3 eV (about 25% of r²SCAN's gap), and rose at one, by 0.4. A site then also starts from the whole cell's other minima, which lowered about one in eight, by a median of 0.3 eV and up to 1.2. Others may be missed by as much. In cells eight times as large, 20 forms with two electrons trapped beside one H were relaxed again too. Five of the nine whose filled level lay over r²SCAN's conduction edge or within 0.3 eV of it gave them to the band, but none of 11 deeper ones. With their electrons kept, their levels moved by 0.05 eV (root mean square; 3% of r²SCAN's gap). With the hydroxyl, 13 r²SCAN levels differed in VASP by 0.02 eV (2% of the gap), and 11 lay on average 0.57 eV over the RPA's, HSE06's 0.36 over, DD-PBE0's 0.04 under and HISS's 0.06 over (19, 12, 1 and 2% of G₀W₀'s gap). The correction for images puts its whole charge at the H, which by a model of two point charges lowers its level by about 0.02 eV.", "lab_check": "We found no measured thermodynamic level or formation energy of this defect in an amorphous film, so those and their trends with composition are unchecked. r²SCAN and HSE06 make H a shallow donor in crystalline ZnO, In₂O₃ and β-Ga₂O₃, as H or muonium is observed to be, while DD-PBE0 and HISS put its (+1/−1) level 0.3 eV under β-Ga₂O₃'s conduction edge. In dense amorphous InGaZnO₄ each method makes the lowest H⁺ stabler than the lowest H⁻ up to the conduction edge, in all eight cells, and in HSE06 no neutral atom was stable at any of 58 sites, as measured carriers and muons imply. A hydroxyl beside two trapped electrons, which was searched after that check, is stabler than the cell's lowest H⁺ at the edge in one of them in DD-PBE0 and HISS, and in none in r²SCAN or HSE06. With no bar set, H⁻'s filled level there (at the 50 or so sites where it stood out from the valence band) was on average 27% shallower in HSE06 than a measured state that grows with H but may be OH's, and 3 to 6% deeper in HISS and DD-PBE0. Five of hydrogen's harmonic wavenumbers in crystalline ZnO and In₂O₃ were 5.3% from measured ones in r²SCAN (root mean square, with the stretches' anharmonicity taken out), which just misses our bar of 5%. HSE06's gap of amorphous InGaZnO₄ is 21% under measured ones, and DD-PBE0's and HISS's are 8 to 9% over.", "cell": {"atoms": "In12 Zn60 O78", "side_Å": 12.22, "film's_density_g/cm³": 5.92}, "site": "cell 6, site 120, an O that was chosen at random, apart from its cell's others", "cell's_gap_eV": {"r²SCAN": 0.99, "HSE06": 2.12, "DD-PBE0": 2.84, "HISS": 3.03, "HSE06, relaxed": 2.14}, "calculated_static_permittivity_in_the_correction": 12.1, "charges": [{"charge": "+1", "starting_structures": "53, of which 11 went to another place or bonding", "hydrogen_is": "a hydroxyl", "hydrogen": [{"nearest_O_Å": 0.993, "next_O_Å": 1.67, "between_those_O_Å": 2.66, "nearest_O's_metals": "Zn at 1.97 Å (4 O), Zn at 2.09 Å (4 O), Zn at 2.22 Å (5 O)", "Bader_charge_e": 0.6}], "from_the_chosen_site_Å": 1.76, "film's_change": {"furthest_move": "Zn by 0.70 Å", "move_over_0.5_Å": "3 Zn and 1 In", "bonds_broken": "1 In–O and 2 Zn–O", "bonds_made": "1 In–O and 2 Zn–O"}, "atoms_within_3.5_Å_xyz": "H 0.00 0.00 0.00; O -0.91 -0.40 -0.05; O 1.54 0.57 0.30; Zn -0.46 -1.36 1.76; Zn 1.51 0.48 -1.77; Zn 0.79 2.36 0.11; Zn -1.18 -1.61 -1.57; O -1.00 2.43 0.96; Zn -2.63 0.98 0.24; Zn 1.72 0.57 2.31; O -0.05 0.02 3.10; O 0.80 2.32 -1.97; O 1.12 -2.47 1.77; Zn -1.24 1.57 2.73; O 0.36 -2.90 -1.76", "H's_wavenumbers_cm⁻¹": [3135, 1115, 959], "formation_energy_eV": {"r²SCAN": -0.95, "HSE06": -0.82, "DD-PBE0": -0.52, "HISS": -0.61, "HSE06, relaxed": -0.8}, "of_which_the_images'_correction_in_r²SCAN_eV": 0.11}, {"charge": "0", "searched_without": "any start from the hydroxyl beside trapped electrons, which with one electron may be a form too, and the lowest", "starting_structures": "2, of which 2 gave electrons to the conduction band", "no_form": "r²SCAN found none here, and the hybrids weren't tried."}, {"charge": "−1", "searched_as": "H⁻ on metal", "starting_structures": "45, of which 5 went to another place or bonding and 12 gave electrons to the conduction band", "hydrogen_is": "H on metal", "hydrogen": [{"nearest_O_Å": 2.474, "its_metals": "Zn at 1.71 Å (3 O), Zn at 1.74 Å (3 O), Zn at 1.75 Å (3 O)", "Bader_charge_e": -0.46}], "from_the_chosen_site_Å": 2.51, "film's_change": {"furthest_move": "O by 1.65 Å", "move_over_0.5_Å": "2 O, 5 Zn and 1 In", "bonds_broken": "4 Zn–O", "bonds_made": "1 In–O and 3 Zn–O"}, "atoms_within_3.5_Å_xyz": "H 0.00 0.00 0.00; Zn -1.04 1.10 -0.80; Zn 0.51 -1.66 0.04; Zn 0.40 0.42 1.65; O 0.61 2.00 -1.33; O 1.41 -1.25 1.79; O -1.19 -2.13 1.08; O -1.63 0.02 -2.29; O -1.37 0.68 2.40; O 0.74 -2.16 -1.88; O 0.89 2.34 1.88; O -1.70 2.68 0.07; Zn -2.83 -0.84 1.46; Zn 1.42 3.09 0.06; O 3.17 -1.17 -0.62; Zn -0.28 -1.18 -3.24", "H's_wavenumbers_cm⁻¹": [1600, 1161, 551], "highest_filled_Kohn–Sham_level_with_over_8%_on_H,_where_near_or_over_the_valence_edge_eV": {"HSE06": -1.82, "DD-PBE0": -2.54, "HISS": -2.68, "HSE06, relaxed": -1.88}, "formation_energy_eV": {"r²SCAN": 1.3, "HSE06": 1.13, "DD-PBE0": 0.8, "HISS": 0.58, "HSE06, relaxed": 1.11}, "of_which_the_images'_correction_in_r²SCAN_eV": 0.11}, {"charge": "−1", "searched_as": "a hydroxyl beside two trapped electrons", "starting_structures": "92, of which 48 gave electrons to the conduction band, 10 went to another place or bonding and 3 trapped their charge elsewhere in the film", "hydrogen_is": "a hydroxyl", "hydrogen": [{"nearest_O_Å": 0.994, "next_O_Å": 1.66, "between_those_O_Å": 2.63, "nearest_O's_metals": "Zn at 1.99 Å (5 O), Zn at 2.03 Å (4 O), In at 2.57 Å (4 O)", "Bader_charge_e": 0.6}], "trapped_electrons": {"of_the_highest_filled_level": "In with 4 O has 18% (and gains 0.63 e), Zn with 3 O has 15% (and gains 0.34 e)", "closest_of_those_metals": "In–Zn at 2.55 Å, against 2.90 in the perfect film"}, "from_the_chosen_site_Å": 3.23, "film's_change": {"furthest_move": "O by 1.16 Å", "move_over_0.5_Å": "2 O and 1 Zn", "bonds_broken": "1 In–O and 1 Zn–O", "bonds_made": "3 Zn–O"}, "atoms_within_3.5_Å_xyz": "H 0.00 0.00 0.00; O 0.12 0.06 0.99; O -0.51 -0.42 -1.52; Zn 0.10 -1.93 1.37; Zn -1.04 1.60 1.47; Zn 1.20 -1.61 -1.81; Zn -2.13 0.88 -1.41; O 1.60 -2.35 0.14; O -1.69 2.37 -0.28; Zn 0.16 2.79 -1.17; In -1.78 -2.14 -1.22; In 2.40 0.36 2.14; O 0.75 3.08 0.84; O -1.60 -2.84 0.81; Zn -0.28 0.14 -3.39; O -2.67 0.57 2.08; O -3.27 -0.73 -0.99", "H's_wavenumbers_cm⁻¹": [3121, 1156, 886], "trapped_electrons'_Kohn–Sham_level_eV": {"r²SCAN": 0.17, "HSE06": -0.36, "DD-PBE0": -1.02, "HISS": -0.79, "HSE06, relaxed": -0.5}, "formation_energy_eV": {"r²SCAN": 0.71, "HSE06": 0.5, "DD-PBE0": 0.2, "HISS": 0.4, "HSE06, relaxed": 0.48}, "of_which_the_images'_correction_in_r²SCAN_eV": 0.08, "relaxed_at_+1,_in_r²SCAN_at_the_lower_cutoff": {"over_the_form_given_at_+1_eV": 0.74, "film's_furthest_atom_from_its_first_place_Å": 0.94}}], "level_(+1/−1)_from_the_conduction_edge_eV": {"r²SCAN": 0.83, "HSE06": 0.66, "DD-PBE0": 0.36, "HISS": 0.5, "HSE06, relaxed": 0.64}, "that_level_with_each_form_at_−1_eV": {"searched as H⁻ on metal": {"r²SCAN": 1.13, "HSE06": 0.98, "DD-PBE0": 0.66, "HISS": 0.59, "HSE06, relaxed": 0.96}, "searched as a hydroxyl beside two trapped electrons": {"r²SCAN": 0.83, "HSE06": 0.66, "DD-PBE0": 0.36, "HISS": 0.5, "HSE06, relaxed": 0.64}}, "stable_charge_at_the_conduction_edge,_before_any_hop": {"r²SCAN": "+1", "HSE06": "+1", "DD-PBE0": "+1", "HISS": "+1", "HSE06, relaxed": "+1"}, "those_methods_agree_on_it": true, "notes": ["In the second form at −1, in r²SCAN, the highest filled level lies over the conduction edge or within 0.3 eV of it, so in a larger cell the band may take its electrons.", "In the second form at −1, the film doesn't go back once the defect is undone, but in r²SCAN stays 0.08 eV over where it began."], "note_on_the_runs": "A run of rough relaxations has up to four, with the time of all and the steps of the longest.", "run_times": ["rough r²SCAN relaxations of a search, in our DFT code, 29 runs (150 to 151 atoms): 28 to 553 s each on 8 vCPUs (AMD EPYC, Intel Xeon).", "relaxations with a learned potential, and not DFT, 2 runs (151 atoms): 5 s each on one shared H100.", "r²SCAN relaxation and single point, in our DFT code, 5 runs (150 to 151 atoms): 115 to 587 s each on 8 vCPUs (AMD EPYC, Intel Xeon).", "single points in HSE06, DD-PBE0, HISS, with the search for lower states, in our DFT code, 4 runs (150 to 151 atoms): 466 to 699 s each on 16 vCPUs (AMD EPYC, Intel Xeon).", "HSE06 relaxation and single point, in our DFT code, 4 runs (150 to 151 atoms): 268 to 732 s each on 16 vCPUs (AMD EPYC, Intel Xeon).", "r²SCAN force constants by finite differences, in our DFT code, 3 runs (151 atoms): 119 to 408 s each on 8 vCPUs (AMD EPYC, Intel Xeon).", "rough r²SCAN relaxations of a search, in our DFT code, 28 runs (150 to 151 atoms): 78 to 1,297 s each on 4 vCPUs (AMD EPYC, Intel Xeon).", "the molecule H₂ in each method, in our DFT code (2 atoms): 64 s on one H200.", "single points in r²SCAN, HSE06, DD-PBE0, HISS, with the search for lower states, in our DFT code (150 atoms): 3,629 s on 16 vCPUs (AMD EPYC).", "single points in HSE06, with the search for lower states, in our DFT code (150 atoms): 1,256 s on 16 vCPUs (AMD EPYC)."]}